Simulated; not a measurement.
{"formula": "RbMnPuBr6", "space_group": "P-31c", "property": "altermagnetism and spin splitting", "method": {"name": "r²SCAN+U (U = 1.7 eV on Mn and 1 eV on Pu)", "program": "dft", "known_error": "Its classing of a given order agreed with a second analysis for all 137 antiferromagnets in our tests, so it is as sure as the calculated order and structure."}, "notes": ["The values leave out spin–orbit coupling.", "The remaining notes are on the crystal's structure and ground state.", "The moments on plutonium are the spins alone, without the orbital moment, which opposes the spin and is usually as large or larger. The real moments on plutonium, and their order, may be quite different, or they may vanish. With five 5f electrons plutonium's real moment is about 1 μB at most, and with six it is zero, so a larger spin here doesn't mean a larger real moment.", "In our tests on five chlorides and bromides, the gap in r²SCAN with a U was up to 1.5 eV too narrow.", "With spin–orbit coupling a gap in r²SCAN+U is usually too narrow, so it needn't be nearer the real one than the gap without.", "r²SCAN+U can choose the wrong magnetic order, or give one to a crystal that really has none."], "caution": "The crystal's structure or ground state is in some doubt; see the notes after the results.", "structure": {"cell": {"a": 7.265, "c": 15.044}, "sites": [["Rb", "2b", 0, 0, 0], ["Mn", "2c", "1/3", "2/3", 0.25], ["Pu", "2d", "2/3", "1/3", 0.25], ["Br", "12i", 0.0184, 0.3776, 0.1441]], "relaxed_in": "r²SCAN+U (U = 1.7 eV on Mn and 1 eV on Pu)", "starting_structure": "a calculated one from the Alexandria database"}, "values": {"is_altermagnet": false, "largest_spin_moment_within_a_sphere_μB": 4.81}, "ground_state": {"method": "r²SCAN+U", "program": "dft", "energy_above_hull_meV_per_atom": 20, "magnetic_order": "antiferromagnetic"}, "notes_on_the_results": {"notes": ["In the calculated order, spins are opposed in all of the Mn–Pu pairs at 4.19 Å. The real crystal's pattern can be another.", "It isn't an altermagnet, since an inversion takes one spin's atoms to the other's, which makes the two spins' bands the same at every k-point. None of the orders that were searched is one.", "The remaining notes are on the crystal's structure and ground state.", "An order of the f orbitals shifts atoms by up to 0.02 Å, which is averaged out in the structure that is given."]}}